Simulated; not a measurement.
{"formula": "MgRh2Ge2", "space_group": "P2_1/m", "property": "Bader charges", "method": {"name": "r²SCAN, with Bader's analysis of the density", "program": "our DFT code", "known_error": "In our tests on over 100 crystals, our DFT code's and VASP's mean charges of an element differed by 0.01 e in the median, and by about 0.3 e at most, in perchlorates, where our DFT code's match a calculation with all the electrons."}, "notes": ["Sites are numbered by element in the order of the structure's list, and are given only where an element's atoms differ by 0.05 e or more.", "A Bader charge is not an oxidation state: in a salt it's usually smaller, and in an alloy it also counts how the atoms share the space.", "Our own script averages the atoms' charges, and gives any maximum of the density on a bond between two like atoms of a non-metal or metalloid to those atoms.", "Electrons between the atoms, as in an electride, count as an atom's unless the density has a maximum there."], "values": {"mean_charges_e": {"Mg": 1.62, "Rh": -0.97, "Ge": 0.16}, "charges_of_unlike_sites_e": {"Rh1": -1.04, "Rh2": -0.91}, "mean_basin_volumes_Å3": {"Mg": 6.0, "Rh": 20.9, "Ge": 16.4}}, "structure": {"cell": {"a": 4.676, "b": 4.3, "c": 8.218, "beta": 102.69}, "sites": [["Mg", "2e", 0.1691, 0.25, 0.2683], ["Rh", "2e", 0.1228, 0.25, 0.902], ["Rh", "2e", 0.7377, 0.25, 0.5266], ["Ge", "2e", 0.2833, 0.25, 0.6376], ["Ge", "2e", 0.6536, 0.25, 0.9678]], "relaxed_in": "r²SCAN", "starting_structure": "a calculated one from the Alexandria database"}, "ground_state": {"method": "r²SCAN", "program": "our DFT code", "energy_above_hull_meV_per_atom": 73, "magnetic_order": "none"}, "run_times": {"this_property": ["Our DFT code, r²SCAN single point with Bader charges (10 atoms, 528 k-points): 18 s on 16 vCPUs (AMD EPYC)."]}}